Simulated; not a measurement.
{"formula": "Zr3PdIn4", "space_group": "P4/mmm", "property": "electric field gradients and quadrupole couplings", "method": {"name": "r²SCAN", "program": "our DFT code", "known_error": "In our tests on 74 crystals, 83 quadrupole couplings of various elements lay typically 10% from the measured ones, and within 25% four times in five, though small ones can be far off."}, "notes": ["The gradients are for atoms at rest. Vzz is the tensor's principal value of largest size. A coupling is the size of eQVzz/h, for the isotope's tabulated quadrupole moment Q (Stone, IAEA, INDC(NDS)-0833, 2021). A site's number counts its element's sites in the structure's order.", "Spin–orbit coupling is left out, which can move the gradients at and beside In. In our tests it moved some heavy elements' by next to nothing, and Bi's in Bi₂Se₃ by over half.", "The gradient at Pd is what is left of large parts that cancel. In our repeats of gradients over 0.3 × 10²¹ V/m² that passed our other checks, our DFT code's and VASP's sizes differed by over a quarter at 3 of 36 sites of Pd and 12 of 55 of Pt."], "caution": "Some of these results are doubtful; see the notes after them.", "values": {"sites": {"Zr1": {"Vzz_1e21_V_per_m2": 5.28, "asymmetry": 0.0, "isotope": "91Zr", "quadrupole_coupling_size_MHz": 22.5, "highest_NQR_line_MHz": 6.74}, "Zr2": {"Vzz_1e21_V_per_m2": 5.93, "asymmetry": 0.0, "isotope": "91Zr", "quadrupole_coupling_size_MHz": 25.2, "highest_NQR_line_MHz": 7.57}, "Pd": {"Vzz_1e21_V_per_m2": 2.41, "asymmetry": 0.0, "isotope": "105Pd", "quadrupole_coupling_size_MHz": 38.5, "highest_NQR_line_MHz": 11.6}, "In1": {"Vzz_1e21_V_per_m2": -14.8, "asymmetry": 0.0, "Vzz_axis": "along c", "isotope": "115In", "quadrupole_coupling_size_MHz": 277, "highest_NQR_line_MHz": 46.2}, "In2": {"Vzz_1e21_V_per_m2": -5.71, "asymmetry": 0.0, "Vzz_axis": "along c", "isotope": "115In", "quadrupole_coupling_size_MHz": 107, "highest_NQR_line_MHz": 17.8}}}, "structure": {"cell": {"a": 3.184, "c": 16.431}, "sites": [["Zr", "1a", 0, 0, 0], ["Zr", "2g", 0, 0, 0.2672], ["Pd", "1b", 0, 0, 0.5], ["In", "2h", 0.5, 0.5, 0.1332], ["In", "2h", 0.5, 0.5, 0.397]], "relaxed_in": "r²SCAN", "starting_structure": "a calculated one from the Alexandria database"}, "ground_state": {"method": "r²SCAN", "program": "our DFT code", "energy_above_hull_meV_per_atom": 41, "magnetic_order": "none"}, "notes_on_the_results": {"notes": ["By Löwdin's projections, In1's p orbital along the axis of Vzz holds 0.95 electrons, and the two across it 0.72 each on average; In2's p orbital along the axis of Vzz holds 0.82 electrons, and the two across it 0.73 each on average. These counts move charge from anions to cations, so they compare only between sites with like neighbours, and to about 0.03 electron. In our tests such counts followed large changes of a gradient, but not always those of about 10%.", "At Zr1, Zr2 and Pd, a coarser mesh of k-points may change the gradient by up to a quarter, or by 0.04 × 10²¹ V/m² where it is small."]}, "run_times": {"this_property": ["Our DFT code, r²SCAN single point with electric field gradients (8 atoms, 2,352 k-points): 12 s on 16 vCPUs (AMD EPYC).", "Our DFT code, r²SCAN single point with electric field gradients (8 atoms, 1,176 k-points): 41 s on 4 vCPUs (AMD EPYC).", "Our DFT code, r²SCAN single point (8 atoms, 484 k-points): 32 s on 4 vCPUs (AMD EPYC).", "Together these used 8.1 vCPU-minutes."]}}